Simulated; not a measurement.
{"formula": "Ca12Al14O33", "space_group": "I-4", "property": "relaxed structure and ground state", "method": {"name": "PBE", "program": "VASP 6.6.1", "in_general": "The crystal is relaxed with density functional theory in VASP, a plane-wave PAW code, using PBE, a GGA functional, with spin. DFT starts from a learned potential's guess (PET-MAD or PET-OMat) where that lies near the starting structure, and from the starting structure too where the guess goes far. A few collinear magnetic orders are tried wherever a moment survives, and the relaxation keeps the starting symmetry unless such an order lowers it. All this is at 0 K, for perfectly ordered crystals, without zero-point energy, spin–orbit coupling, a Hubbard U or long-range dispersion forces. VASP gives the energies, forces and stresses, and our own optimiser moves the atoms and the cell, with the stress corrected for the finite cutoff.", "caveats": ["The real crystal has an extra oxide ion in a sixth of its cages, at random. This is an ordered model of it."]}, "values": {"volume_Å3_per_atom": 14.92, "density_g_per_cm3": 2.62, "formation_energy_eV_per_atom": -3.03, "band_gap_eV": 2.01, "least_direct_gap_eV": 2.01, "magnetic_order": "none"}, "structure": {"cell": {"a": 12.109, "c": 12.005}, "sites": [["Ca", "4e", 0, 0, 0.3233], ["Ca", "4f", 0, 0.5, 0.514], ["Ca", "8g", 0.1118, 0.2468, 0.1232], ["Ca", "8g", 0.1353, 0.7534, 0.6235], ["Al", "2a", 0, 0, 0], ["Al", "2c", 0, 0.5, 0.25], ["Al", "8g", 0.0167, 0.7694, 0.8569], ["Al", "8g", 0.0179, 0.7302, 0.3927], ["Al", "8g", 0.1258, 0.2504, 0.6257], ["O", "2b", 0, 0, 0.5], ["O", "8g", 0.035, 0.1917, 0.7231], ["O", "8g", 0.0368, 0.3087, 0.5255], ["O", "8g", 0.0582, 0.597, 0.3413], ["O", "8g", 0.0604, 0.8934, 0.921], ["O", "8g", 0.0672, 0.3179, 0.9365], ["O", "8g", 0.0698, 0.1942, 0.3074], ["O", "8g", 0.1477, 0.7117, 0.8157], ["O", "8g", 0.1535, 0.7796, 0.4277]], "relaxed_in": "PBE", "starting_structure": "a calculated one from the Alexandria database", "before_relaxation": {"space_group": "I-4", "cell": {"a": 12.117, "c": 12.015}, "sites": [["Ca", "4e", 0, 0, 0.3227], ["Ca", "4f", 0, 0.5, 0.5141], ["Ca", "8g", 0.1116, 0.2468, 0.1232], ["Ca", "8g", 0.1354, 0.7535, 0.6234], ["Al", "2a", 0, 0, 0], ["Al", "2c", 0, 0.5, 0.25], ["Al", "8g", 0.0167, 0.7694, 0.857], ["Al", "8g", 0.0179, 0.7304, 0.3927], ["Al", "8g", 0.1258, 0.2504, 0.6257], ["O", "2b", 0, 0, 0.5], ["O", "8g", 0.0352, 0.1921, 0.7234], ["O", "8g", 0.037, 0.3082, 0.5253], ["O", "8g", 0.0578, 0.5972, 0.3412], ["O", "8g", 0.0599, 0.8933, 0.9209], ["O", "8g", 0.0672, 0.3179, 0.9366], ["O", "8g", 0.0697, 0.1941, 0.3074], ["O", "8g", 0.1475, 0.7116, 0.8161], ["O", "8g", 0.1533, 0.7797, 0.4272]]}}, "notes_on_the_results": {"notes": ["Relaxed Ca₁₂Al₁₄O₃₃: space group I-4, 59 atoms in the primitive cell, 14.92 Å³ per atom, 2.62 g/cm³", "Neighbours: Ca1 has 5 O (1 at 2.12, 2 at 2.42 and 2 at 2.51 Å) [distorted CaO₅ square pyramid; 2 more O at 3.29 Å]. Ca2, Ca3 and Ca4 have 6 O at 2.32 to 2.56 Å [distorted CaO₆ trigonal prism]. Al1, Al2, Al3, Al4 and Al5 have 4 O at 1.74 to 1.80 Å [AlO₄ tetrahedron, angles 98 to 121°]. O1 has 2 Ca at 2.12 Å (180° apart). O2, O3, O4, O8 and O9 have 2 Al at 1.75 to 1.80 Å (135 to 138° apart) and 2 Ca at 2.36 to 2.56 Å. O5 has 2 Al at 1.76 and 1.77 Å (137° apart) and 1 Ca at 2.32 Å. O6 and O7 have 1 Al at 1.74 to 1.75 Å and 3 Ca at 2.36 to 2.51 Å. The shortest Ca–Al distance is 3.13 Å, Al–Al 3.28 Å and Ca–Ca 3.47 Å.", "Formation energy: −3.030 eV per atom, from fcc Ca (space group Fm-3m), fcc Al (space group Fm-3m) and O₂ molecules.", "Magnetism: no moments survive from a start with parallel spins.", "Band gap (PBE): 2.01 eV, direct, at Γ."]}, "run_times": {"this_calculation": ["The learned potential PET-MAD, first guess at the structure, which DFT may not use (59 atoms): 22 s on 4 vCPUs (AMD EPYC).", "VASP, PBE single point, 2 runs (59 atoms): 5.0 min (2×2×2 k-mesh, spin-polarised, light settings) and 5.1 min (3×3×3 k-mesh) on 32 vCPUs.", "The learned potential PET-OMat, finite-difference Hessian to precondition DFT's relaxation (59 atoms): 23 s on 4 vCPUs (AMD EPYC).", "VASP, PBE relaxation (59 atoms, 2×2×2 k-mesh, 3 steps): 9.3 min on 32 vCPUs (AMD EPYC).", "VASP, PBE single point with band energies (59 atoms, 16 k-points, bands at 17 k-points): 11 min on 32 vCPUs (AMD EPYC).", "Together these used 16 vCPU-hours."]}}